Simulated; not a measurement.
{"formula": "Mn(BH4)2", "space_group": "I4_1/acd", "property": "Bader charges", "method": {"name": "r²SCAN, with Bader's analysis of the density", "program": "our DFT code", "known_error": "In our tests on over 100 crystals, our DFT code's and VASP's mean charges of an element differed by 0.01 e in the median, and by about 0.3 e at most, in perchlorates, where our DFT code's match a calculation with all the electrons."}, "notes": ["A Bader charge is not an oxidation state: in a salt it's usually smaller, and in an alloy it also counts how the atoms share the space.", "Our own script averages the atoms' charges, and gives any maximum of the density on a bond between two like atoms of a non-metal or metalloid to those atoms.", "The remaining notes are on the crystal's structure and ground state.", "The measured crystal that matches it was made under high pressure, and may be only metastable at normal pressure.", "r²SCAN can choose the wrong magnetic order, or give one to a crystal that really has none."], "caution": "The crystal's structure or ground state is in some doubt; see the notes after the results.", "values": {"mean_charges_e": {"Mn": 1.4, "B": 1.77, "H": -0.62}, "mean_basin_volumes_Å3": {"Mn": 11.8, "B": 3.6, "H": 8.6}}, "structure": {"origin_choice": 2, "cell": {"a": 7.534, "c": 12.436}, "sites": [["Mn", "8b", 0, 0.25, 0.125], ["B", "16e", 0.0352, 0, 0.25], ["H", "32g", 0.0611, 0.0038, 0.8294], ["H", "32g", 0.1197, 0.1184, 0.9954]], "relaxed_in": "r²SCAN", "starting_structure": "a measured one from the Crystallography Open Database"}, "ground_state": {"method": "r²SCAN", "program": "our DFT code", "energy_above_hull_meV_per_atom": 2, "magnetic_order": "antiferromagnetic"}, "notes_on_the_results": {"notes": ["The remaining notes are on the crystal's structure and ground state.", "Its volume ends 6% smaller than in the measured structure from which it began, which is beyond the usual error.", "Without a U, the gap in r²SCAN of a compound with moments on an open d shell can be several times too narrow."]}, "run_times": {"this_property": ["Our DFT code, r²SCAN single point with Bader charges (44 atoms, 5×5×5 k-mesh, spin-polarised): 33 s on 16 vCPUs (AMD EPYC)."]}}